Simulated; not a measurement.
{"formula": "Rb2K2V2O7", "space_group": "C2/m", "property": "effective masses", "method": {"name": "r²SCAN without spin–orbit coupling or phonons, as the bare bands' conductivity masses, averaged over each edge's carriers at 300 K", "program": "The DFT code and BoltzTraP2 26.3.1"}, "notes": ["A carrier's mass is the harmonic mean over directions.", "The distance to the next band is the least at one k-point, among the states within 0.1 eV of the edge.", "A density-of-states mass gives the effective density of states at 300 K, and can lie under the conductivity mass where a band isn't parabolic.", "Coordinates of k are in the reciprocal axes of the conventional cell.", "The remaining notes are on the crystal's structure and ground state.", "In a chromate or an alkali metal's vanadate, the gap in r²SCAN can be too wide, as four were by 15 to 23% in our tests."], "caution": "Some of these results are doubtful; see the notes after them.", "values": {"electron_mass_mₑ": 4.7, "electron_masses_by_direction_mₑ": {"along [101]": 4.1, "along b": 4.5, "at 22° from [10−1]": 5.5}, "electron_density_of_states_mass_mₑ": 5.4, "effective_density_of_conduction_states_at_300_K_per_cm3": 3.2e+20, "conduction_bottom_at": "zone-boundary point k = (1, 0, 0)", "distance_to_the_next_conduction_band_eV": 0.01, "hole_mass_mₑ": 6.7, "hole_masses_by_direction_mₑ": {"along b": 5.4, "normal to the bc plane": 5.7, "along c": 11}, "hole_density_of_states_mass_mₑ": 5.1, "effective_density_of_valence_states_at_300_K_per_cm3": 2.9e+20, "valence_top_at": "Γ", "distance_to_the_next_valence_band_eV": 0.07}, "structure": {"cell": {"a": 10.665, "b": 6.38, "c": 7.284, "beta": 103.08}, "sites": [["Rb", "2a", 0, 0, 0], ["Rb", "2c", 0, 0, 0.5], ["K", "4i", 0.318, 0, 0.3028], ["V", "4i", 0.3629, 0, 0.8004], ["O", "2b", 0, 0.5, 0], ["O", "4i", 0.2224, 0, 0.868], ["O", "8j", 0.125, 0.2843, 0.3275]], "relaxed_in": "r²SCAN", "starting_structure": "a calculated one from the Open Quantum Materials Database"}, "ground_state": {"method": "r²SCAN", "program": "dft", "energy_above_hull_meV_per_atom": 28, "magnetic_order": "none"}, "notes_on_the_results": {"notes": ["The conduction band comes within 0.02 eV of its bottom at Γ too.", "The remaining notes are on the crystal's structure and ground state.", "The crystal lies 28 meV per atom above another structure of this formula, one from OQMD in space group C2/m too but with its atoms arranged differently."], "on_the_method": {"known_error": "We have no test on bands as narrow as its electrons' and holes', whose masses depend strongly on the functional, and whose real carriers often hop as small polarons."}}, "run_times": {"this_property": ["r²SCAN single point with band energies, 4 runs (13 atoms, 48 k-points): from 10 s (bands at 69 k-points) to 21 s (bands at 320 k-points) on 16 vCPUs (Intel Xeon), summing to 55 s.", "BoltzTraP2, band interpolation and Boltzmann transport (13 atoms, 6 bands, 326 irreducible k-points): 5 s on 4 vCPUs (AMD EPYC).", "Together these used 15 vCPU-minutes."]}}